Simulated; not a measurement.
{"formula": "SrSeO4", "space_group": "P2_1/c", "property": "point defect", "of": {"defect": "O vacancy", "site": ["O", "4e", 0.4108, 0.2152, 0.1241]}, "method": {"name": "HSE06 supercell at one k-point, with the atoms held where r²SCAN left them after a search in PBEsol, and corrected for its size", "program": "VASP 6.6.1, with our DFT code for the band gap and the permittivities, and pydefect 0.10.1 for the correction", "known_error": "Seven anion vacancies' levels were 0.5 eV from measured ones on average."}, "notes": ["The remaining notes are on the crystal's structure and ground state.", "The gap in r²SCAN is typically 20 to 30% too narrow, by our tests."], "caution": "Some of these results are doubtful; see the notes after them.", "structure": {"cell": {"a": 6.871, "b": 7.355, "c": 8.665, "beta": 127.03}, "sites": [["Sr", "4e", 0.1787, 0.1567, 0.2795], ["Se", "4e", 0.3085, 0.665, 0.1935], ["O", "4e", 0.1165, 0.6621, 0.6148], ["O", "4e", 0.1913, 0.5047, 0.2469], ["O", "4e", 0.3287, 0.6099, 0.0194], ["O", "4e", 0.4108, 0.2152, 0.1241]], "relaxed_in": "r²SCAN", "starting_structure": "a measured one from the Crystallography Open Database"}, "values": {"host_band_gap_eV": 5.96, "stable_charges": [2, 0], "further_charges_may_be_stable": true, "transition_levels": [{"charges": "+2/0", "above_valence_band_eV": 1.59, "below_conduction_band_eV": 4.38}]}, "ground_state": {"method": "r²SCAN", "program": "our DFT code", "energy_above_hull_meV_per_atom": 0, "magnetic_order": "none"}, "notes_on_the_results": {"notes": ["Charges from +2 to 0 were calculated, in a supercell of 72 atoms whose images lie 10.1 Å apart. There, at one mean-value k-point, away from Γ, VASP relaxed eight defect structures with PBEsol, and then, with r²SCAN, the best at each charge that the defect held. A relaxation stops, often at its first step in the second functional, once it is predicted to gain under 4 meV more in the first or 8 meV in the second, and that gain is counted. One that runs out of steps may have up to 50 meV left. The size correction (after Kumagai and Oba) uses a static permittivity of 7.4 to 9.6 by axis. Of three sites it is on the one that is lowest at a charge of +2, by 0.23 and 0.98 eV in PBEsol. Its other charges were started only there, and on another site its levels may differ. Of the four sites that O has, only three were calculated.", "VASP then ran HSE06 on three of the defect's structures and on the perfect cell, with the atoms held. Those are the states that were stable in r²SCAN or might become so, and the hybrid hasn't tested any other charge. The valence-band top is the perfect cell's highest level, moved by r²SCAN's step from its k-point to the true top, and the gap of 6.0 eV is HSE06's by our DFT code.", "As the Fermi level rises through the gap, the defect's charge goes from +2 to 0. (+2/0) lies 1.59 eV above the valence-band top and 4.38 eV below the conduction-band bottom. It takes more than one electron at once, but there the charge +1 lies 0.09 eV higher, so near that a negative U isn't shown. No negative state was found to be stable in the gap.", "Counting from the valence-band top, the study from r²SCAN's energies, in the same gap, has (+2/+1) at 1.52 eV; (+1/0) at 1.57 eV.", "At a charge of +2, one O atom nearby moves 2.5 Å, into the empty site (so that the vacancy is then on that atom's site), and then has 1 Se at 1.62 Å. At a charge of 0, its nearest Se (at first 1.64 Å away) moves about 0.2 Å inwards.", "At a charge of 0, HSE06 leaves a force of 0.9 eV/Å, net of any in the perfect cell, on an atom, so that state might gain up to some tenths of an eV by relaxing.", "No run was made at a negative charge, since the search stops where PBEsol shows no level of the defect's own for more electrons, so such a state isn't ruled out.", "At a charge of +2 the vacancy has moved from the site that is named to a neighbouring one, which may be of another kind. Only the nearest neighbours are listed, so longer bonds may be left out.", "HSE06 often makes so wide a gap too narrow, by a few tenths of an eV or, in the widest, by over 2 eV, so levels may lie further from one edge or both than is given, and one just inside the true gap may be missed."]}, "run_times": {"this_property": ["Our DFT code, r²SCAN single point (24 atoms, 36 k-points): 11 s on 4 vCPUs (AMD EPYC).", "Our DFT code, HSE06 single point with band energies (24 atoms, 20 k-points, bands at 1 k-point): 1.7 min on 16 vCPUs (Intel Xeon).", "Our DFT code, r²SCAN single point with band energies (24 atoms, 60 k-points, bands at 4 k-points): 24 s on 4 vCPUs (Intel Xeon Platinum 8488C).", "Our DFT code, r²SCAN DFPT Γ-point phonons, permittivity and Born charges with their ground state (24 atoms, 36 k-points, further k-points of its own for the field's response): 53 s on 16 vCPUs (AMD EPYC).", "pydefect, finite-size charge corrections, 10 runs: 2 to 4 s each on 4 vCPUs (AMD EPYC), summing to 32 s.", "Its runs, timed or not, include those on the perfect crystal, and the semilocal search for the defect's structures."]}}